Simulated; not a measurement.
{"formula": "RbNiFeF6", "space_group": "P312", "property": "Bader charges", "method": {"name": "r²SCAN+U (U = 2.4 eV on Ni and 2.5 eV on Fe), with Bader's analysis of the density", "program": "our DFT code", "known_error": "In our tests on over 100 crystals, our DFT code's and VASP's mean charges of an element differed by 0.01 e in the median, and by about 0.3 e at most, in perchlorates, where our DFT code's match a calculation with all the electrons."}, "notes": ["A Bader charge is not an oxidation state: in a salt it's usually smaller, and in an alloy it also counts how the atoms share the space.", "Our own script averages the atoms' charges, and gives any maximum of the density on a bond between two like atoms of a non-metal or metalloid to those atoms.", "The remaining notes are on the crystal's structure and ground state.", "In our tests on five chlorides and bromides, the gap in r²SCAN with a U was up to 1.5 eV too narrow. We have tested no fluoride, whose gap may be several eV too narrow.", "r²SCAN+U can choose the wrong magnetic order, or give one to a crystal that really has none."], "caution": "The crystal's structure or ground state is in some doubt; see the notes after the results.", "values": {"mean_charges_e": {"Rb": 0.94, "Ni": 1.49, "Fe": 2.13, "F": -0.76}, "mean_basin_volumes_Å3": {"Rb": 26.9, "Ni": 9.0, "Fe": 7.3, "F": 15.6}}, "structure": {"cell": {"a": 5.294, "c": 6.086}, "sites": [["Rb", "1a", 0, 0, 0], ["Ni", "1d", "1/3", "2/3", 0.5], ["Fe", "1f", "2/3", "1/3", 0.5], ["F", "6l", 0.3834, 0.009, 0.6782]], "relaxed_in": "r²SCAN+U (U = 2.4 eV on Ni and 2.5 eV on Fe)", "starting_structure": "a calculated one from the Alexandria database"}, "ground_state": {"method": "r²SCAN+U", "program": "our DFT code", "energy_above_hull_meV_per_atom": 19, "magnetic_order": "ferrimagnetic", "kind_of_order_is_decided_in_this_method": false}, "notes_on_the_results": {"notes": ["The basins leave out 7% of the cell, where the density is under 0.001 electrons per bohr³.", "The remaining notes are on the crystal's structure and ground state.", "The magnetic order is undecided, since the lowest states are too close to rank with confidence."]}, "run_times": {"this_property": ["Our DFT code, r²SCAN+U single point with Bader charges (9 atoms, 294 k-points, spin-polarised): 1.7 min on 4 vCPUs (Intel Xeon)."]}}